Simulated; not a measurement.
{"formula": "Nd3Ag4Sn4", "space_group": "Immm", "property": "Mössbauer parameters", "of": {"nucleus": "119Sn"}, "method": {"name": "r²SCAN", "program": "our DFT code", "known_error": "In our tests its isomer shifts missed 27 measured ones by 0.12 mm/s on average, and its splittings were typically a quarter off, and too large for tin(II)."}, "notes": ["The parameters are for atoms at rest. Velocities are for the γ ray of 23.87 keV. The splitting has the sign of eQVzz, for the excited level's tabulated quadrupole moment Q of −132 mb (Stone, IAEA, INDC(NDS)-0833, 2021). A site's number counts its element's sites in the structure's order.", "The isomer shift is against CaSnO₃ or SnO₂, from the density at the nucleus by a straight line that is fitted to the measured shifts of 27 sites. How well it ranks similar crystals hasn't been tested. Any hyperfine field from the 4f moments of Nd is left out.", "Spin–orbit coupling is left out, which can move the gradients at and beside Sn. In our tests it moved some heavy elements' by next to nothing, and Bi's in Bi₂Se₃ by over half.", "The remaining notes are on the crystal's structure and ground state.", "Nd is calculated as trivalent, with its 4f electrons held in the core, so their moment and levels are left out. Its PAW file is pslibrary's, regenerated with an added f projector that was set by agreement with VASP.", "The ground state's values with spin–orbit coupling are our DFT code's without it, plus the changes that VASP finds in r²SCAN, since our DFT code can't add it with our PAW files that hold 4f electrons in the core."], "values": {"sites": {"Sn1": {"isomer_shift_mm_per_s": 1.81, "quadrupole_splitting_mm_per_s": -0.93, "Vzz_1e21_V_per_m2": 10.5, "asymmetry": 0.65, "Vzz_axis": "along b (towards a neighbouring Sn)"}, "Sn2": {"isomer_shift_mm_per_s": 1.73, "quadrupole_splitting_mm_per_s": -1.03, "Vzz_1e21_V_per_m2": 11.4, "asymmetry": 0.74, "Vzz_axis": "along b"}}, "mean_isomer_shift_mm_per_s": 1.77}, "structure": {"cell": {"a": 4.666, "b": 7.386, "c": 15.527}, "sites": [["Nd", "2a", 0, 0, 0], ["Nd", "4j", 0.5, 0, 0.37], ["Ag", "8l", 0, 0.3058, 0.33], ["Sn", "4h", 0, 0.1939, 0.5], ["Sn", "4i", 0, 0, 0.2155]], "relaxed_in": "r²SCAN", "starting_structure": "a calculated one from the Materials Project"}, "ground_state": {"method": "r²SCAN", "program": "our DFT code", "energy_above_hull_meV_per_atom": 0, "magnetic_order_without_4f_moments": "none"}, "notes_on_the_results": {"notes": ["By Löwdin's projections, Sn1's valence shell holds 1.40 s and 3.18 p electrons, of which the p orbital along the axis of Vzz holds 0.92 electrons, and the two across it 1.13 each on average; Sn2's valence shell holds 1.48 s and 3.40 p electrons, of which the p orbital along the axis of Vzz holds 1.07 electrons, and the two across it 1.16 each on average. These counts move charge from anions to cations, so they compare only between sites with like neighbours, and to about 0.03 electron. In our tests such counts followed large changes of a gradient, but not always those of about 10%. In a few test crystals an s electron was worth about +3.6 mm/s of shift, and a p electron −0.4."]}, "run_times": {"this_property": ["Our DFT code, r²SCAN single point with electric field gradients, 2 runs (11 atoms): 16 s (432 k-points) and 25 s (768 k-points) on 16 vCPUs (AMD EPYC).", "Our DFT code, r²SCAN single point (11 atoms, 432 k-points): 19 s on 16 vCPUs (AMD EPYC).", "Together these used 16 vCPU-minutes."]}}